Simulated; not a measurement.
{"formula": "Y2MnPdO6", "space_group": "P2_1/c", "property": "lattice thermal conductivity", "of": {"temperature_K": 600}, "method": {"name": "the phonons' Boltzmann equation with three-phonon, four-phonon and isotope scattering but none by spins, and wave-like tunnelling between branches, on forces from r²SCAN+U", "program": "The DFT code, phono3py 4.13 and FourPhonon 1.3, with our own scripts for the force constants", "known_error": "In our test of r²SCAN near 300 K on 7 crystals with such strongly damped phonons, it was typically a factor of 1.4 from the measured value, and mostly too low. None of those was a metal or a magnet, or held hydrogen."}, "notes": ["The crystal is taken as perfectly ordered, and any mixing of its elements on one kind of site, as in a solid solution, would usually lower the conductivity, and greatly if their masses differ widely.", "The conductivity is a mean over directions, for the perfect lattice as it is at 0 K, whether or not that survives to this temperature.", "The force constants were fitted to the forces in 70 randomly displaced supercells, with Born charges found by perturbation theory with PBEsol+U, on the crystal as relaxed in that, with a U of 3.9 eV on Mn and 3.5 eV on Pd.", "The forces are those of the ferromagnetic state that was calculated, at 0 K. Heat that the spins carry is left out, and so is their scattering of phonons. That scattering would lower the lattice's part, above all where the spins are disordered. In our test at 300 K, MnF₂, MnO and MnTe, and NiO and Fe₂O₃ with a U, came out at 0.7 to 1.4 times their measured conductivities, but Cr₂O₃ at 3.4 times.", "The strongest bonds set the cubic forces' share, which says little of a loosely held atom.", "The carriers' medians are weighted by the heat that each mode carries, and that of the free path needn't be the product of the other two. These medians follow whichever modes still carry the heat, so more scattering can raise them.", "Branches are counted from the lowest at each wavevector.", "The phonons' mesh has 315 wavevectors, and a listed mode's share of the heat is that of all its equivalent wavevectors together. The modes nearest Γ also stand for the longer waves that the mesh misses, so their shares, and those of the lowest frequencies, depend on the mesh.", "Tunnelling between branches is in the conductivity, and is left out of the shares of the heat and of the medians.", "An element's sites are numbered in the order in which the structure lists them.", "The heat capacity and the diffusivity too are the vibrations' alone.", "Wavevectors q are in the reciprocal axes of the conventional cell.", "The remaining notes are on the crystal's structure and ground state.", "r²SCAN+U can choose the wrong magnetic order, or give one to a crystal that really has none."], "caution": "Some of these results are doubtful; see the notes after them.", "values": {"conductivity_W_per_m_K": 2.5, "conductivity_by_axis_W_per_m_K": {"a": 2.4, "b": 2.8, "c": 2.2}, "principal_conductivities_W_per_m_K": [2.2, 2.5, 2.8], "isotopically_pure_conductivity_W_per_m_K": 2.5, "conductivity_in_100_nm_grains_W_per_m_K": 2.1, "conductivity_by_axis_within_one_100_nm_grain_W_per_m_K": {"a": 2.1, "b": 2.3, "c": 1.9}, "frequency_below_which_heat_is_carried_in_100_nm_grains_cm-1": {"50%": 78, "90%": 261}, "percent_of_heat_by_the_lowest_three_branches_in_100_nm_grains": 64, "lattice_thermal_diffusivity_mm2_per_s": 0.74, "isochoric_heat_capacity_MJ_per_m3_K": 3.38, "heat_carriers": {"median_free_path_nm": 13, "median_speed_km_per_s": 3.1, "median_lifetime_ps": 3.5, "percent_of_heat_capacity_that_carries_half_the_heat": 0.48}, "frequency_below_which_heat_is_carried_cm-1": {"50%": 64, "90%": 218}, "percent_of_heat_by_frequency_cm-1": {"0 to 50": 24, "50 to 100": 47, "100 to 150": 11, "150 to 200": 7, "200 to 250": 2, "250 to 300": 2, "300 to 350": 1, "350 to 400": 1, "over 400": 5}, "percent_of_heat_by_branch": {"1": 21, "2": 24, "3": 26, "4": 4, "5": 2, "6": 2, "7 to 60": 22}, "modes_that_carry_the_most_heat": [{"branch": 3, "at": "q = (0, 1/7, 0)", "equivalent_wavevectors": 2, "frequency_cm-1": 58, "speed_km_per_s": 6.8, "lifetime_ps": 9.5, "percent_of_heat": 5.3}, {"branch": 3, "at": "q = (1/9, 0, 0)", "equivalent_wavevectors": 2, "frequency_cm-1": 53, "speed_km_per_s": 6.2, "lifetime_ps": 10, "percent_of_heat": 4.4}, {"branch": 3, "at": "q = (1/9, 0, −1/5)", "equivalent_wavevectors": 2, "frequency_cm-1": 52, "speed_km_per_s": 6.3, "lifetime_ps": 8.8, "percent_of_heat": 3.7}, {"branch": 3, "at": "q = (0, 1/7, 1/5)", "equivalent_wavevectors": 4, "frequency_cm-1": 81, "speed_km_per_s": 6.2, "lifetime_ps": 3.9, "percent_of_heat": 2.9}, {"branch": 3, "at": "q = (1/9, 1/7, 0)", "equivalent_wavevectors": 4, "frequency_cm-1": 79, "speed_km_per_s": 6.1, "lifetime_ps": 3.6, "percent_of_heat": 2.6}, {"branch": 2, "at": "q = (0, 1/7, 0)", "equivalent_wavevectors": 2, "frequency_cm-1": 32, "speed_km_per_s": 3.8, "lifetime_ps": 14, "percent_of_heat": 2.4}, {"branch": 1, "at": "q = (1/9, 1/7, 0)", "equivalent_wavevectors": 4, "frequency_cm-1": 39, "speed_km_per_s": 3.2, "lifetime_ps": 11, "percent_of_heat": 2.2}, {"branch": 2, "at": "q = (0, 0, 1/5)", "equivalent_wavevectors": 2, "frequency_cm-1": 32, "speed_km_per_s": 3.7, "lifetime_ps": 15, "percent_of_heat": 2.2}], "heat_capacity_weighted_anharmonic_linewidth_percent_of_frequency": 4.8, "cubic_forces_at_classical_thermal_displacements_percent_of_harmonic": 23, "four_phonon_percent_of_heat_carrying_phonons_scattering": 13, "tunnelling_percent_of_conductivity": 25}, "structure": {"cell": {"a": 5.297, "b": 5.715, "c": 9.183, "beta": 123.89}, "sites": [["Y", "4e", 0.2756, 0.076, 0.7522], ["Mn", "2a", 0, 0, 0], ["Pd", "2d", 0.5, 0, 0.5], ["O", "4e", 0.1102, 0.0508, 0.2352], ["O", "4e", 0.2363, 0.7121, 0.0675], ["O", "4e", 0.3526, 0.1756, 0.0548]], "relaxed_in": "r²SCAN+U (U = 1.7 eV on Mn)", "starting_structure": "a calculated one from the Open Quantum Materials Database"}, "ground_state": {"method": "r²SCAN+U", "program": "dft", "energy_above_hull_meV_per_atom": 80, "magnetic_order": "ferromagnetic", "kind_of_order_is_decided_in_this_method": false}, "notes_on_the_results": {"notes": ["The direction of the lowest principal value lies 2° from c.", "The conductivity would be 12% higher without four-phonon scattering, and unchanged in the relaxation-time approximation.", "Our own correction for the longest sound waves, which phono3py's mesh samples poorly, gives 14% of the conductivity.", "The grains' walls are taken to scatter every phonon. The conductivity in grains includes 0.63 W/(m K) of tunnelling, which was calculated again with the walls' scattering added to the modes' widths. The values by axis within one grain include tunnelling.", "Tunnelling isn't calculated again for the mean values without four-phonon scattering and with one isotope of each element, but is held at 0.63 W/(m K).", "By the fitted force constants, the lowest optical mode at Γ is 89 cm⁻¹, with 56% of its kinetic energy on Y, 23% on O (11% on O3 and 11% on O2) and 11% on Pd; and the lowest mode of the waves that double the cell, at q = (0, 0, 1/2), is 65 cm⁻¹, moving the atoms mostly along a, with 42% of its kinetic energy on Y, 24% on Pd, 22% on O and 12% on Mn. A mode can be low because its atoms are heavy, so these shares needn't show which atom is held most loosely.", "At 600 K its phonons are strongly damped. Heat then also shifts their frequencies, which is left out, and can change the value by a third or more.", "A separate calculation of its harmonic spectrum, by frozen waves, found no imaginary mode at its own wavevectors.", "The remaining notes are on the crystal's structure and ground state.", "The magnetic order is undecided, since the lowest states are too close to rank with confidence.", "The crystal has moments on Pd, which has no U, and in our tests on such compounds the gap in r²SCAN+U was typically a third of HSE06's."]}, "run_times": {"this_property": ["Drawing of randomly displaced supercells: 2 s on 4 vCPUs (AMD EPYC).", "r²SCAN+U single point, 74 runs (spin-polarised): from 20 s (60 atoms, 12 k-points) to 3.0 min (100 atoms, 18 k-points) on 16 vCPUs, summing to 81 min.", "PBEsol+U single point (20 atoms, 48 k-points, spin-polarised): 22 s on 4 vCPUs (Intel Xeon).", "PBEsol+U single point, 2 runs (20 atoms, spin-polarised): 23 s (168 k-points) and 33 s (192 k-points) on 16 vCPUs (Intel Xeon).", "PBEsol+U relaxation (20 atoms, 90 k-points, spin-polarised, 5 steps): 25 s on 16 vCPUs (Intel Xeon).", "PBEsol+U single point with band energies, 3 runs (20 atoms, 168 k-points, spin-polarised): from 26 s (bands at 17 k-points) to 51 s (bands at 166 k-points) on 16 vCPUs (Intel Xeon), summing to 1.8 min.", "PBEsol+U DFPT permittivity and Born charges with their ground state (20 atoms, 96 k-points, further k-points of its own for the field's response, spin-polarised): 5.1 min on 16 vCPUs (Intel Xeon).", "phono3py and FourPhonon, phonon Boltzmann transport with three-phonon scattering and randomly sampled four-phonon processes, after a fit of force constants to given forces (20 atoms, 315 three-phonon q-points): 4.9 min on 16 vCPUs (AMD EPYC).", "Together these used 25 vCPU-hours."]}}